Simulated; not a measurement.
{"formula": "YbPd2Si", "space_group": "Pnma", "property": "electric field gradients and quadrupole couplings", "method": {"name": "r²SCAN", "program": "our DFT code", "known_error": "In our tests on 74 crystals, none a known magnet or with a U, 83 quadrupole couplings lay typically 10% from the measured ones, but small ones can be far off, and in four salts with nearly degenerate d orbitals Fe's Mössbauer splittings were mostly 1.6 to 3 times too large."}, "notes": ["The gradients are for atoms at rest. Vzz is the tensor's principal value of largest size. A coupling is the size of eQVzz/h, for the isotope's tabulated quadrupole moment Q (Stone, IAEA, INDC(NDS)-0833, 2021).", "Spin–orbit coupling is left out, which can move the gradients at and beside Yb. In our tests it moved some heavy elements' by next to nothing, and Bi's in Bi₂Se₃ by over half.", "The gradient at Pd is what is left of large parts that cancel. In our repeats of gradients over 0.3 × 10²¹ V/m² that passed our other checks, our DFT code's and VASP's sizes differed by over a quarter at 3 of 36 sites of Pd and 12 of 55 of Pt.", "The gradients are those of the magnetic state, whose order, uneven filling of the orbitals or slight distortion can give a site a gradient or an asymmetry that the structure's symmetry forbids. Where it makes a site's atoms differ, the largest is given. An NQR line leaves out the hyperfine field of that order, which would split it.", "The remaining notes are on the crystal's structure and ground state.", "r²SCAN binds trivalent Yb too weakly, by about 0.6 eV for each Yb atom beyond its usual error, and divalent YbCl₂ by 0.4, in our tests against measurement. It also puts Yb's filled 4f levels too high, which narrows the gap of a compound of divalent Yb or closes it."], "caution": "Some of these results are doubtful; see the notes after them.", "values": {"sites": {"Yb": {"Vzz_1e21_V_per_m2": null}, "Pd": {"Vzz_1e21_V_per_m2": 6.82, "asymmetry": 0.81, "Vzz_axis": "at 85° to its shortest bond (to Si)", "isotope": "105Pd", "quadrupole_coupling_size_MHz": 109, "highest_NQR_line_MHz": 29.7}, "Si": {"Vzz_1e21_V_per_m2": 1.77, "asymmetry": 0.42}}}, "structure": {"cell": {"a": 7.347, "b": 6.922, "c": 5.464}, "sites": [["Yb", "4c", 0.0255, 0.25, 0.1334], ["Pd", "8d", 0.1728, 0.0529, 0.5996], ["Si", "4c", 0.3758, 0.25, 0.8655]], "relaxed_in": "r²SCAN", "starting_structure": "a measured one from the Crystallography Open Database"}, "ground_state": {"method": "r²SCAN", "program": "our DFT code", "energy_above_hull_meV_per_atom": 0, "magnetic_order": "ferromagnetic", "kind_of_order_is_decided_in_this_method": false}, "notes_on_the_results": {"notes": ["In 10²¹ V/m², Vzz comes out as +9.57 (asymmetry 0.79) at Yb. That isn't given as a value, since the f shell may be partly filled, and this calculation can't be relied on for which of its orbitals are filled.", "By Löwdin's projections, Pd's d orbitals hold 9.29 electrons, and dxy + dx²−y² − (dxz + dyz)/2 − dz² is −0.12, with z along the axis of Vzz. These counts move charge from anions to cations, so they compare only between sites with like neighbours, and to about 0.03 electron. A positive imbalance makes Vzz more positive, but uneven p orbitals, which aren't counted, often outweigh it.", "At Si, a coarser mesh of k-points may change the gradient by up to a quarter, or by 0.04 × 10²¹ V/m² where it is small.", "Where the asymmetry is near 1, Vzz's sign and axis say little.", "The remaining notes are on the crystal's structure and ground state.", "The magnetic order is undecided, since the lowest states are too close to rank with confidence. DFT often gives a metal weak moments that the real one lacks, so this one's may not be real.", "Spin–orbit coupling takes the ground state's density of states at the Fermi level from 1.39 to 1.71 per eV per atom. So large a change may come from a sharp peak, and is then unreliable.", "Spin–orbit coupling takes the ground state's largest spin moment from 0.37 to 0.24 μB."]}, "run_times": {"this_property": ["Our DFT code, r²SCAN single point with electric field gradients, 2 runs (16 atoms, spin-polarised): 3.7 min (336 k-points) and 5.3 min (672 k-points) on 16 vCPUs (AMD EPYC).", "Our DFT code, r²SCAN single point (16 atoms, 336 k-points, spin-polarised): 4.5 min on 16 vCPUs (AMD EPYC).", "Together these used 3.6 vCPU-hours."]}}